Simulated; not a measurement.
{"formula": "CaCoC2", "space_group": "Amm2", "property": "a calculation that gave no result", "of": {"calculation": "magnetocrystalline anisotropy", "settings": {"functional": "r2SCAN", "self-consistent": false}}, "method": {"name": "magnetocrystalline anisotropy, for the crystal as relaxed in r²SCAN", "program": "dft"}, "notes": ["The remaining notes are on the crystal's structure and ground state.", "r²SCAN puts the magnetic metals Cr, Fe and Co too low in energy beside many of their compounds, so one that has been made can seem unstable, most of all where that element is among its competing phases.", "r²SCAN can give a metal moments that are too large, or that the real one lacks, and can choose the wrong order."], "caution": "The crystal's structure or ground state is in some doubt; see the notes after the results.", "structure": {"cell": {"a": 3.802, "b": 4.512, "c": 5.86}, "sites": [["Ca", "2a", 0, 0, 0], ["Co", "2b", 0.5, 0, 0.3843], ["C", "4e", 0.5, 0.1496, 0.7015]], "relaxed_in": "r²SCAN", "starting_structure": "a calculated one from the Open Quantum Materials Database"}, "ground_state": {"method": "r²SCAN", "program": "dft", "energy_above_hull_meV_per_atom": 57, "magnetic_order": "antiferromagnetic"}, "notes_on_the_results": {"notes": ["The anisotropy is not settled, since the spins' response to spin–orbit coupling comes out unstable. An unstable response may be the method's fault, or the calculated collinear order may be no minimum.", "The remaining notes are on the crystal's structure and ground state.", "In its magnetic order, a distortion shifts atoms by up to 0.02 Å, which is averaged out in the structure that is given."]}, "run_times": {"this_calculation": ["r²SCAN single point with force-theorem magnetic anisotropy, stopped by an error, 3 runs (16 atoms, 200 k-points, spin-polarised): 90 s to 2.4 min each on 16 vCPUs (AMD EPYC), summing to 5.7 min."]}}